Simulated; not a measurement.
{"formula": "MgPt3In2", "space_group": "P2/m", "property": "relaxed structure and formation energy", "method": {"name": "r²SCAN", "program": "our DFT code", "known_error": "On alloys and other crystals with few anions or none in our tests, it missed measured formation enthalpies by 0.05 eV per atom and volumes by 1.5% on average. Its competing phases and elements may have used any of our builds. Put on one zero, their energies agreed within 0.13 meV per atom in nine of ten, but about one magnetic run in fifty ended in another state."}, "notes": ["A learned potential took the relaxation's first steps, and DFT finished it. No distortion of lower symmetry was looked for, except any that an order of spins or orbitals brings, so the crystal may be unstable against one.", "The values with spin–orbit coupling rest on a further run, with no atom moved. All the others leave it out. In our tests on six compounds, our DFT code and VASP differed by 0.01 eV per atom on average in the coupling's effect on the formation energy.", "The hull is built from a list of measured and predicted phases of these elements, in the same method. Most of those were relaxed by a learned potential and then loosely by DFT, which in a few left the potential's cell as it was.", "In our tests the cohesive energies of 22 transition metals missed by 0.4 eV per atom on average, and a compound carries its elements' errors in proportion.", "The states at the Fermi level are averaged over about 0.1 eV.", "A label such as Pt1 counts that element's sites, in the structure's order.", "The formation energy is relative to hcp Mg, fcc Pt and tetragonal In.", "Our list of phases has no other structure of this formula, so none was compared."], "values": {"formation_energy_eV_per_atom": -0.649, "energy_above_hull_meV_per_atom": 72, "cohesive_energy_eV_per_atom": 4.57, "band_gap_eV": 0.0, "states_at_fermi_level_per_eV_per_atom": 0.27, "unenhanced_sommerfeld_coefficient_mJ_per_K2_per_mol_of_atoms": 0.64, "density_g_per_cm3": 13.66, "volume_Å3_per_atom": 17.0, "magnetic_order": "none", "formation_energy_with_spin_orbit_eV_per_atom": -0.608, "band_gap_with_spin_orbit_eV": 0.0, "states_at_fermi_level_with_spin_orbit_per_eV_per_atom": 0.28, "dimensions_of_bonding": 3, "is_polar": false, "nearest_neighbours_Å": {"Mg–Pt": 2.79, "Pt–In": 2.81}, "neighbours": {"Mg": "8 Pt (4 at 2.79, 2 at 2.83 and 2 at 2.87 Å), 3 In (2 at 2.94 and 1 at 3.25 Å) and 1 Mg at 3.07 Å", "Pt1": "6 In (4 at 2.83 and 2 at 2.84 Å), 2 Mg at 2.83 Å and 4 Pt (1 at 2.93, 1 at 2.95 and 2 at 3.20 Å)", "Pt2": "3 Mg (2 at 2.79 and 1 at 2.87 Å), 5 In at 2.81 to 2.88 Å and 4 Pt at 2.91 to 3.20 Å", "In1": "8 Pt (4 at 2.81 and 4 at 2.83 Å), 2 In at 2.94 Å and 2 Mg at 3.25 Å", "In2": "8 Pt (4 at 2.83 and 4 at 2.84 Å) and 4 In (2 at 2.94 and 2 at 3.23 Å)", "In3": "8 Pt at 2.81 to 2.88 Å, 2 Mg at 2.94 Å and 2 In at 3.09 and 3.23 Å"}, "lowest_mixture_of_other_formulas": [{"formula": "PtIn", "space_group": "P6_3/mmc", "share_of_atoms": 0.667, "formation_energy_eV_per_atom": -0.626, "structure_is_from": "OQMD"}, {"formula": "MgPt", "space_group": "P4/mmm", "share_of_atoms": 0.333, "formation_energy_eV_per_atom": -0.912, "structure_is_by_analogy": true}], "energy_above_that_mixture_meV_per_atom": 72}, "structure": {"cell": {"a": 4.853, "b": 5.886, "c": 7.574, "beta": 109.47}, "sites": [["Mg", "2m", 0.1236, 0, 0.3378], ["Pt", "2i", 0, 0.249, 0], ["Pt", "4o", 0.3877, 0.2474, 0.6656], ["In", "1d", 0.5, 0, 0], ["In", "1e", 0.5, 0.5, 0], ["In", "2n", 0.1216, 0.5, 0.3358]], "relaxed_in": "r²SCAN", "before_relaxation": {"source": "a calculated one from the Alexandria database", "space_group": "P2/m", "cell": {"a": 4.866, "b": 5.935, "c": 7.63, "beta": 108.25}, "sites": [["Mg", "2m", 0.1297, 0, 0.3361], ["Pt", "2i", 0, 0.2484, 0], ["Pt", "4o", 0.3757, 0.2469, 0.6627], ["In", "1d", 0.5, 0, 0], ["In", "1e", 0.5, 0.5, 0], ["In", "2n", 0.1282, 0.5, 0.3341]]}}, "notes_on_the_results": {"notes": ["No lower state came from starting with parallel spins."]}, "run_times": {"relaxation_and_ground_state": ["The learned potential PET-MAD, first guess at the structure, which DFT may not use (12 atoms): 15 s on 4 vCPUs (AMD EPYC).", "Our DFT code, r²SCAN single point, 2 runs (12 atoms): 8 s (144 k-points, light settings) and 26 s (54 k-points, spin-polarised) on 4 vCPUs.", "Our DFT code, r²SCAN single point, 3 runs (12 atoms): from 10 s (144 k-points, spin-polarised, light settings) to 21 s (420 k-points) on 16 vCPUs (Intel Xeon), summing to 46 s.", "Our DFT code, r²SCAN relaxation, 2 runs (12 atoms, 5 steps): 15 s (200 k-points) and 43 s (420 k-points) on 16 vCPUs (Intel Xeon).", "Our DFT code, r²SCAN single point with band energies (12 atoms, 216 k-points, bands at 340 k-points): 33 s on 16 vCPUs (Intel Xeon).", "Our DFT code, r²SCAN single point with density of states (12 atoms, 96 k-points, 768-point k-mesh for the density of states): 14 s on 16 vCPUs (Intel Xeon).", "Our DFT code, r²SCAN+SOC single point with density of states (12 atoms, 96 k-points, 768-point k-mesh for the density of states): 68 s on 16 vCPUs (Intel Xeon).", "Together these used 62 vCPU-minutes."]}}